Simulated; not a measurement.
{"title": "Diffusion of Os through Ti₅Si₃, by Ti vacancies", "series": ["Guests in Ti₅Si₃, on the Ti site", "Os in silicides, on a metal's site"], "method": "Plane-wave PAW DFT in our DFT code, in a neutral periodic cell of the ideal crystal, of fixed size, at 0 K, with no zero-point energy or spin–orbit coupling. The learned potential PET-OMat-S 1.0 proposed starting structures, and gives none of the values. r²SCAN relaxed them with quicker settings: a 2×2×2 k-mesh, a smearing of 0.2 eV, coarser grids, larger cores for a host's late metals, and plane waves that fade out around 390 eV. r²SCAN's energies are single points at those structures, on a 5×5×5 mesh (interpolated from a coarser one) with that cutoff at 570 eV and a search for lower electronic and magnetic states, and are extrapolated from a smearing of 0.1 eV to none. PBEsol, RPBE and optB86b-vdW gave single points on the coarse mesh, with spin only where r²SCAN has moments and with those structures stretched to each one's own lattice, and take r²SCAN's correction for the mesh.", "search": "The potential found 20 forms and tried 87 paths between them. r²SCAN then made 17 relaxations, screened the saddles that could matter by single points, and made 6 climbing-image elastic bands, from bent starts. No saddle's vibrations were calculated. The search allows one vacancy, within 5.7 Å of the guest, and at most one host atom on a wrong site, so it leaves out clusters of vacancies. This is diffusion through the perfect lattice, while in a real film grain boundaries are often much faster.", "definitions": "The migration barrier is the highest saddle of the lowest path found on which the guest can travel without end, over the defect's lowest form. The pair has to travel as a whole, so the vacancy must also get round the guest, or leave it and come back. A binding energy is positive where the two attract. The activation energies are the highest saddle over the lone guest on its site, with and without the cost of making the vacancy, and hold at low temperature while few guests are paired. But where a vacancy costs less than the binding energy, most guests on these sites are paired in equilibrium, so the one with equilibrium vacancies counts from the pair, and equals the migration barrier. Clusters aren't allowed for. A guest that prefers another sort of site has to pay that difference too. A removed host atom goes to a reservoir at either of two limits. Each is where the host meets that pure element (hexagonal close-packed Ti; diamond-cubic Si) or, if that comes first, where the other element's vacancies cost nothing. Each method has its own limits, which are named as in r²SCAN. These are outer bounds, which ignore antisites, the host's other compounds and any that the guest would form. A relaxation volume is by how much the defect would swell the crystal at a fixed shape (which the bulk modulus also assumes), and directions are on the conventional cell's three axes.", "known_errors": "Against measurements, the main method's activation energies with equilibrium vacancies, taken at a pure element's chemical potential or midway between the two and not at these records' narrower limits, were 51% off on average (2.25 eV, and at worst 101% too high, for Mo in MoSi₂) for 10 cases in TiC, ZrC, NbC, NiAl, MoSi₂, TiSi₂, CoSi₂ and TiN, and 9 were too high. That misses our mark for the values. The other functionals erred alike. The cell's size and the search's limits explain a part. The rest, which wasn't tested, is probably that real samples are off stoichiometry, and diffuse by clusters of defects or along boundaries. So diffusion in a real film may be many decades faster. The barrier wasn't checked apart from the other terms. In tests, a final mesh 1.6 times as dense moved 9 barriers by 0.01 eV on average (0.4% of their size, and 0.03 eV at most), and 21 vacancies' formation energies by 0.03 eV on average (1.4% of their size, and 0.13 eV at most). Cells of twice the size moved 14 barriers by 0.09 eV on average (3.0% of their size, and 0.39 eV at most), and 12 vacancies' formation energies by 0.07 eV on average (2.3% of their size, and 0.29 eV at most). VASP in our DFT code's place moved 7 barriers by 0.01 eV on average (0.3% of their size, and 0.02 eV at most), and 4 vacancies' formation energies by 0.01 eV on average (0.3% of their size, and 0.02 eV at most). The search can miss a lower path or form. Of 53 routes that a test searched again, twice as hard and with other potentials, 4 ended with a saddle or a resting form over 0.1 eV lower, and 2 with one that much higher, by up to 23% of the barrier. Binding energies are less sure in proportion. The denser mesh moved 7 of them by 0.03 eV on average (9% of their size, and 0.06 eV at most), and the larger cells moved 10 by 0.04 eV (10%, and 0.14 eV at most).", "host": {"name": "Ti₅Si₃", "structure": "Mn₅Si₃ type", "space_group": "P6_3/mcm (193)", "r²SCAN lattice constants, Å": [7.444, 7.444, 5.113], "r²SCAN bulk modulus, GPa": 148, "supercell": "144 sites, at least 12.89 Å from their images", "formation energy, eV per atom": {"r²SCAN": -0.81, "PBEsol": -0.84, "RPBE": -0.75, "optB86b-vdW": -0.78}, "r²SCAN chemical potentials, in eV from the pure elements'": {"Ti-rich": {"Ti": 0.0, "Si": -2.17}, "Si-rich": {"Ti": -1.3, "Si": 0.0}}}, "values": {"migration barrier, eV": {"r²SCAN": 3.35, "PBEsol": 3.26, "RPBE": 2.96, "optB86b-vdW": 3.09}, "vacancy's formation energy, eV": {"against pure Ti": {"r²SCAN": 2.86, "PBEsol": 3.0, "RPBE": 2.67, "optB86b-vdW": 2.82}, "Ti-rich": {"r²SCAN": 2.86, "PBEsol": 3.0, "RPBE": 2.67, "optB86b-vdW": 2.82}, "Si-rich": {"r²SCAN": 1.56, "PBEsol": 1.66, "RPBE": 1.47, "optB86b-vdW": 1.58}}, "activation energy with equilibrium vacancies, eV": {"Ti-rich": {"r²SCAN": 6.12, "PBEsol": 6.12, "RPBE": 5.52, "optB86b-vdW": 5.77}, "Si-rich": {"r²SCAN": 4.81, "PBEsol": 4.77, "RPBE": 4.32, "optB86b-vdW": 4.53}}, "binding energy of the lowest pair, eV": {"r²SCAN": 0.1, "PBEsol": 0.14, "RPBE": 0.11, "optB86b-vdW": 0.14}, "activation energy at a fixed concentration of vacancies, eV": {"r²SCAN": 3.25, "PBEsol": 3.11, "RPBE": 2.85, "optB86b-vdW": 2.95}, "the path's highest hop that moves the guest": {"in which": "the guest moves 2.4 Å", "its top over the lowest pair, eV": {"r²SCAN": 3.35, "PBEsol": 3.26, "RPBE": 2.96, "optB86b-vdW": 3.09}}, "directions": "That barrier is for travel along [0 0 1] or any equivalent. A vacancy that goes further than 5.7 Å from the guest wasn't tried, and might open more directions at that barrier.", "migration barrier in all three dimensions (an upper bound), eV": {"r²SCAN": 3.87, "PBEsol": 3.86, "RPBE": 3.47, "optB86b-vdW": 3.66}, "agreement": "r²SCAN, PBEsol, RPBE and optB86b-vdW put the migration barrier from 2.96 to 3.35 eV, a spread of 12% of r²SCAN's value."}, "rates": {"about": "Each is log₁₀ of a rate in s⁻¹, as ν exp(−E/kT) with that functional's energy. ν is 3.8 THz, the frequency in a sine-shaped well of the limiting hop's r²SCAN height, length and mass. That leaves out the entropy and the number of equivalent hops, which can add two or more decades, and an error of 0.1 eV is 0.75 decades at 400 °C.", "one pair's passages over the highest saddle": {"100 °C": {"r²SCAN": -32.7, "PBEsol": -31.4, "RPBE": -27.5, "optB86b-vdW": -29.1}, "400 °C": {"r²SCAN": -12.5, "PBEsol": -11.8, "RPBE": -9.6, "optB86b-vdW": -10.5}, "800 °C": {"r²SCAN": -3.2, "PBEsol": -2.7, "RPBE": -1.3, "optB86b-vdW": -1.9}}}, "the lowest form, in r²SCAN": {"form": "The guest is on a site of Ti, 0.08 Å from its centre. Empty site: Ti (2.5 Å from the guest).", "guest's nearest atoms' distances, Å": {"Si": [2.5, 2.5, 2.5, 2.61, 2.61, 2.61], "Ti": [2.56, 3.1, 3.1, 3.1, 3.17, 3.17, 3.17]}, "guest's moment, μB": 0.02, "relaxation volume, Å³": -12.7, "atoms around the guest (x y z from it, Å)": "Si -0.75 2.08 -1.17; Si 2.18 -0.39 -1.17; Si -1.43 -1.69 -1.17; Ti 0.00 0.00 2.56; Si 0.79 2.13 1.27; Si -2.24 -0.39 1.27; Si 1.46 -1.75 1.27; Ti 0.92 -2.70 -1.20; Ti 1.88 2.15 -1.20; Ti -2.80 0.56 -1.20; Ti 2.81 0.54 1.36; Ti -1.88 2.16 1.36; Ti -0.93 -2.71 1.36"}, "the highest saddle, in r²SCAN": {"on a hop in which": "the guest moves 2.4 Å", "guest's nearest atoms' distances, Å": {"Si": [2.37, 2.38, 2.38], "Ti": [2.83, 2.83, 2.84]}, "guest's moment, μB": -0.11, "relaxation volume, Å³": -6.0, "atoms around the guest (x y z from it, Å)": "Si -0.79 2.24 0.00; Si -1.54 -1.81 0.00; Si 2.34 -0.44 0.00; Ti 1.86 2.13 0.00; Ti -2.78 0.54 0.00; Ti 0.92 -2.68 0.00; Si -2.28 -0.41 2.54; Si -2.28 -0.41 -2.55; Si 0.80 2.18 -2.55; Si 0.80 2.18 2.55; Si 1.49 -1.78 -2.55; Si 1.50 -1.78 2.55"}, "path": {"about": "Energies here are r²SCAN's with the quicker settings, over form A, which is the lowest with the final ones. These hops can be repeated without end, and each round advances the guest by 2.56 Å along [0 0 1] on average.", "forms": {"A": {"energy, eV": 0.0, "form": "The guest is on a site of Ti, 0.08 Å from its centre. Empty site: Ti (2.5 Å from the guest)."}, "B": {"energy, eV": 0.66, "form": "The guest is on a site of Ti, 0.04 Å from its centre. Empty site: Ti (3.2 Å from the guest)."}}, "hops": [{"from": "A", "to": "A", "in which": "the guest moves 2.4 Å", "top, eV": 3.35}, {"from": "A", "to": "B", "in which": "an atom of Ti moves 3.11 Å", "top, eV": 3.07}, {"from": "B", "to": "B", "in which": "an atom of Ti moves 3.21 Å", "top, eV": 2.76}, {"from": "B", "to": "A", "in which": "an atom of Ti moves 3.11 Å", "top, eV": 3.07}]}, "run_times": ["r²SCAN relaxation of the perfect supercell, in our DFT code (144 atoms): 132 s on 16 vCPUs (AMD EPYC).", "r²SCAN single points at the full cutoff, on the fine mesh with a search for lower electronic states, and on the coarse mesh, in our DFT code, 3 runs (143 to 144 atoms): 2,922 to 6,333 s each on 32 vCPUs (AMD EPYC, Intel Xeon).", "single points in PBEsol, RPBE, optB86b-vdW, in our DFT code, 2 runs (143 to 144 atoms): 362 to 4,872 s each on 8 vCPUs (AMD EPYC, Intel Xeon).", "relaxations of a reference crystal or molecule in each functional, in our DFT code, 8 runs (2 to 16 atoms): 11 to 64 s each on 8 vCPUs (AMD EPYC).", "a search for forms and paths with the learned potential PET-OMat-S 1.0, which only proposes structures (143 atoms): 720 s on 8 vCPUs (AMD EPYC).", "a stretch of the search for the lowest path, which is many r²SCAN relaxations and elastic bands, in our DFT code (143 atoms): 730 s on one H100.", "r²SCAN single points at the full cutoff, on the fine mesh with a search for lower electronic states, and on the coarse mesh, in our DFT code, 7 runs (143 to 144 atoms): 150 to 355 s each on one H100.", "single points in PBEsol, RPBE, optB86b-vdW, in our DFT code, 2 runs (143 to 144 atoms): 46 to 276 s each on one H100.", "a search for single sites' forms with the learned potential PET-OMat-S 1.0, which only proposes structures, 2 runs (143 to 144 atoms): 121 to 348 s each on 4 vCPUs (AMD EPYC, Intel Xeon).", "r²SCAN relaxations of one site, in our DFT code, 2 runs (143 to 144 atoms): 955 to 1,267 s each on 8 vCPUs (AMD EPYC, AMD EPYC 9755)."]}